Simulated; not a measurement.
{"formula": "MgGeO3", "space_group": "C2/c", "property": "point defect", "of": {"defect": "interstitial Ge"}, "method": {"name": "DD-RSH-CAM supercell at one k-point, with the atoms held where r²SCAN left them after a search in PBEsol, and corrected for its size", "program": "VASP 6.6.1, with our DFT code for the band gap and the permittivities, and pydefect 0.10.1 for the correction", "known_error": "This sort of defect wasn't checked systematically, but donors' levels deeper than 0.1 eV were 0.4 eV from measured ones on average, and anion vacancies' 0.2 eV."}, "notes": ["Charges from +4 to 0 were calculated, in a supercell of 80 atoms whose images lie 10.0 Å apart. There, at one mean-value k-point, away from Γ, VASP relaxed 19 defect structures with PBEsol, and then, with r²SCAN, the best at each charge that the defect held. A relaxation stops, often at its first step in the second functional, once it is predicted to gain under 4 meV more in the first or 8 meV in the second, and that gain is counted. One that runs out of steps may have up to 50 meV left. The size correction (after Kumagai and Oba) uses a static permittivity of 7.5 to 9.0 by axis.", "Only its likeliest places were calculated, so a lower one may have been missed. Only the nearest neighbours are listed, so longer bonds may be left out.", "In our tests on nine oxides of Zn, Cd or main-group metals, DD-RSH-CAM's gap was always wider than the measured one, by 0.7 eV on average. So this gap may be too wide, and levels may lie nearer one edge or both than is given.", "The remaining notes are on the crystal's structure and ground state.", "The gap in r²SCAN is typically 20 to 30% too narrow, by our tests."], "caution": "Some of these results are doubtful; see the notes after them.", "values": {"host_band_gap_eV": 6.64, "stable_charges": [4, 2, 0], "further_charges_may_be_stable": true, "transition_levels": [{"charges": "+4/+2", "above_valence_band_eV": 3.15, "below_conduction_band_eV": 3.48}, {"charges": "+2/0", "above_valence_band_eV": 4.67, "below_conduction_band_eV": 1.97}]}, "structure": {"cell": {"a": 9.604, "b": 8.931, "c": 5.163, "beta": 100.84}, "sites": [["Mg", "4e", 0, 0.0926, 0.25], ["Mg", "4e", 0, 0.7305, 0.25], ["Ge", "8f", 0.1997, 0.4052, 0.29], ["O", "8f", 0.116, 0.0904, 0.6309], ["O", "8f", 0.1172, 0.2566, 0.1182], ["O", "8f", 0.1389, 0.4302, 0.5981]], "relaxed_in": "r²SCAN", "starting_structure": "a measured one from the Crystallography Open Database"}, "ground_state": {"method": "r²SCAN", "program": "our DFT code", "energy_above_hull_meV_per_atom": 0, "magnetic_order": "none"}, "notes_on_the_results": {"notes": ["VASP then ran DD-RSH-CAM on five of the defect's structures and on the perfect cell, with the atoms held. Those are the states that were stable in r²SCAN or might become so, and the hybrid hasn't tested any other charge. The valence-band top is the perfect cell's highest level, moved by r²SCAN's step from its k-point to the true top, and the gap of 6.6 eV is DD-RSH-CAM's by our DFT code. DD-RSH-CAM's share of exact exchange falls from 100% at short range to 32% at long range, which is the inverse of the crystal's electronic permittivity, and is half way between at 0.3 Å.", "As the Fermi level rises through the gap, the defect's charge goes from +4 to +2, then 0. (+4/+2) lies 3.15 eV above the valence-band top and 3.48 eV below the conduction-band bottom. It takes more than one electron at once (negative U), and there the charge +3 lies 0.37 eV higher. (+2/0) lies 4.67 eV above the valence-band top and 1.97 eV below the conduction-band bottom. It takes more than one electron at once (negative U), and there the charge +1 lies 0.34 eV higher. No negative state was found to be stable in the gap.", "Counting from the valence-band top, the study from r²SCAN's energies, in HSE06's gap of 4.6 eV, has (+4/+2) at 1.74 eV; (+2/0) at 3.07 eV. That puts (+4/+2) 2.85 eV and (+2/0) 1.52 eV below HSE06's conduction-band bottom.", "At a charge of +2, it has 3 O at 1.76 to 1.90 Å, and one Ge atom has moved 1.4 Å away from it. At a charge of 0, it has 3 O at 1.83 to 1.91 Å, and one Ge atom has moved 1.6 Å away from it. At a charge of +4, it has 6 O at 1.85 to 2.08 Å, and 2 Ge atoms have moved 1.2 Å away from it.", "At a charge of +2, DD-RSH-CAM leaves a force of 1.3 eV/Å, net of any in the perfect cell, on an atom, so that state might gain up to some tenths of an eV by relaxing.", "No run was made at a negative charge, since the search stops where PBEsol shows no level of the defect's own for more electrons, so such a state isn't ruled out."]}, "run_times": {"this_property": ["Our DFT code, r²SCAN DFPT permittivity and Born charges with their ground state (20 atoms, 48 k-points, further k-points of its own for the field's response): 17 s on 16 vCPUs (AMD EPYC).", "Our DFT code, RPA@r²SCAN dielectric matrix at one q-point with its ground state (20 atoms, 2 k-points, 907 empty bands, 150 eV screening cutoff): 16 s on 16 vCPUs (AMD EPYC).", "Our DFT code, DD-RSH-CAM single point (20 atoms, 30 k-points): 44 s on 16 vCPUs (AMD EPYC).", "Our DFT code, DD-RSH-CAM's screened stand-in single point with band energies (20 atoms, 30 k-points, bands at 1 k-point): 63 s on 16 vCPUs (AMD EPYC).", "Our DFT code, r²SCAN single point (20 atoms, 48 k-points): 9 s on 4 vCPUs (AMD EPYC).", "Our DFT code, HSE06 single point with band energies (20 atoms, 30 k-points, bands at 1 k-point): 48 s on 16 vCPUs (AMD EPYC).", "Our DFT code, r²SCAN single point with band energies (20 atoms, 90 k-points, bands at 4 k-points): 15 s on 4 vCPUs (AMD EPYC).", "Our DFT code, r²SCAN DFPT Γ-point phonons, permittivity and Born charges with their ground state (20 atoms, 48 k-points, further k-points of its own for the field's response): 42 s on 16 vCPUs (AMD EPYC).", "pydefect, finite-size charge corrections, 22 runs: 1 to 3 s each on 4 vCPUs, summing to 43 s.", "Its runs, timed or not, include those on the perfect crystal, and the semilocal search for the defect's structures."]}}